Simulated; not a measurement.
{"formula": "NaSn2VCl8", "space_group": "P2/m", "property": "refractive index and optical absorption", "method": {"name": "r²SCAN+U+rVV10 by independent particles, moved to HSE06's gap, without excitons, local fields, phonons or spin–orbit coupling", "program": "dft", "known_error": "We have no test on magnets, and in our tests on 54 other crystals with direct gaps over 1.2 eV, it missed the refractive index measured below the gap by 3% on average."}, "notes": ["In a magnet one shift for all transitions is crude, and those within an ion's own shell, which colour many such crystals, are missing.", "HSE06 can hold up moments and open a false gap in a compound that is really a metal, as many with one d electron or a mixed valence are.", "The onsets share the error of HSE06's gap. In our tests on 44 magnetic insulators of 3d metals, HSE06 missed the measured gap, mostly an edge of absorption, by 0.7 eV on average, and was usually too wide.", "The remaining notes are on the crystal's structure and ground state.", "In our tests on five chlorides and bromides, the gap in r²SCAN with a U was up to 1.5 eV too narrow.", "r²SCAN+U+rVV10 can choose the wrong magnetic order, or give one to a crystal that really has none."], "caution": "Some of these results are doubtful; see the notes after them.", "structure": {"cell": {"a": 6.17, "b": 7.706, "c": 6.62, "beta": 93.14}, "sites": [["Na", "1a", 0, 0, 0], ["Sn", "2l", 0.5, 0.2636, 0.5], ["V", "1b", 0, 0.5, 0], ["Cl", "2m", 0.273, 0, 0.645], ["Cl", "2n", 0.1858, 0.5, 0.7005], ["Cl", "4o", 0.2383, 0.2729, 0.1355]], "relaxed_in": "r²SCAN+U+rVV10 (U = 1 eV on V)", "starting_structure": "a calculated one from the Alexandria database"}, "values": {"refractive_index_at_long_wavelengths": 2.03, "electronic_permittivity": 4.13, "refractive_index_at_589_nm": 2.16, "refractive_index_at_589_nm_by_polarisation": {"at 30° from a": 2.1, "along b": 2.11, "at 27° from c": 2.25}, "birefringence_at_long_wavelengths": 0.073, "birefringence_at_589_nm": 0.15, "abbe_number": null, "onset_of_direct_absorption_at_1_per_μm_eV": 2.38, "onset_above_band_gap_eV": 0.31, "onset_of_direct_absorption_at_10_per_μm_eV": 3.57, "direct_absorption_at_589_nm_per_μm": 0.031, "efficiency_of_an_ideal_solar_cell_0.5_μm_thick_by_direct_absorption_percent": 12.2}, "ground_state": {"method": "r²SCAN+U+rVV10", "program": "dft", "energy_above_hull_meV_per_atom": 62, "magnetic_order": "antiferromagnetic"}, "notes_on_the_results": {"notes": ["Every transition is moved up by 1.00 eV, which makes the least direct gap 2.09 eV, as in HSE06. That is also its band gap, to within 0.02 eV.", "The transition across r²SCAN+U+rVV10's least direct gap is forbidden or nearly so: its Kane energy 2|p|²/m is under 0.01 eV. The first transition at that point whose mean Kane energy is 1 eV or more lies 2.51 eV higher.", "Some polarisation reaches 1 per μm at 2.35 eV, and at 2.82 eV all of them do, a spread of 0.47 eV. The first polarisation lies at 25° from c and the last at 16° from a, 77° apart.", "Up to 9 eV, the mean ε₂, smoothed by 0.1 eV, has peaks of 0.56 at 2.7 eV, 3.8 at 4.9 eV and 5.3 at 6.8 eV.", "Light of 589 nm lies above the direct gap, so the index there is the real part of a complex one, which we haven't tested and which can change fast with the wavelength. The mean index rises by 0.1311 from 656 to 486 nm, for an Abbe number of 8.8, which doesn't count, since the crystal absorbs at or near those wavelengths.", "Sunlight (AM1.5G) offers 13.0 mA/cm² above the band gap of 2.07 eV, of which a film 500 nm thick on a mirror, with no reflection at its front, absorbs 7.5. With only the radiative loss of a perfect absorber with that gap, a film's efficiency would be 12.2%."]}, "run_times": {"this_property": ["HSE06 single point with band energies (24 atoms, 16 k-points, bands at 3 k-points, spin-polarised): 73 s on 32 vCPUs (Intel Xeon).", "r²SCAN+U+rVV10 single point with independent-particle optics (24 atoms, 63 k-points, 229 bands, k·p interpolation between the k-points, spin-polarised): 3.0 min on 16 vCPUs (Intel Xeon).", "r²SCAN+U+rVV10 single point with independent-particle optics (24 atoms, 63 k-points, 1 k-point for the optics, 47 empty bands, spin-polarised): 2.3 min on 16 vCPUs (Intel Xeon).", "Together these used 2.1 vCPU-hours."]}}